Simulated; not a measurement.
{"formula": "RbAgCrTe3", "space_group": "P2_1/m", "property": "orbital make-up of the electronic states", "method": {"name": "r²SCAN+rVV10, with Löwdin's projections of the states", "program": "our DFT code", "known_error": "In our tests on 61 crystals, our DFT code and VASP agreed within 0.05 eV on a centre and 1 point on a share nine times in ten, but another choice of orbitals often changes a share by 10 to 60% of itself, and typically moves a centre by 0.1 eV, or by 0.3 for an early metal's d and 0.7 for a metal's p."}, "notes": ["Our DFT code projects the states on free atoms' orbitals, made orthogonal by Löwdin's method, and our own script averages over energy, so counts and shares are approximate.", "A shell's centre is the mean energy of the middle 80% of its filled states, over all its element's atoms, and its marks are the means around their 10% and 90% points. Its count includes its share of the bonds, so a formally empty shell has one too.", "Energies are from the Fermi level, and states are counted down to −12 eV, or −17 for Rb 4p, Cr 3d, Te 5s and Te 5p. A shell may have gaps between its marks, so its centre is a mean and needn't be a level. Weight in a distant band can pull a mark far out, and the centre too.", "Densities of states are of both spins, and are converged to about 5%, except beside narrow peaks and in dips. Those at the Fermi level are averaged over about 0.1 eV, so beside a steep edge they take in its tail.", "The empty d shell of Rb isn't projected on, though those of Ca, Sr and Ba are. So the other atoms' figures take in part of that weight, and can read up to about a fifth higher than they would beside one of those three.", "The rest of the states lies in shells that aren't named, such as most elements' outer s, or in no orbital, as between the atoms. Most metals' empty p shells aren't projected on, so their neighbours' counts and shares take in part of that weight.", "These states are calculated without spin–orbit coupling, which would split Rb 4p and Te 5p.", "The remaining notes are on the crystal's structure and ground state.", "r²SCAN+rVV10 can give a metal moments that are too large, or that the real one lacks, and can choose the wrong order."], "caution": "The crystal's structure or ground state is in some doubt; see the notes after the results.", "structure": {"cell": {"a": 9.012, "b": 4.042, "c": 10.668, "beta": 112.99}, "sites": [["Rb", "2e", 0.2344, 0.25, 0.2768], ["Ag", "2e", 0.0617, 0.25, 0.6021], ["Cr", "2e", 0.6736, 0.25, 0.1479], ["Te", "2e", 0.1305, 0.25, 0.8771], ["Te", "2e", 0.5409, 0.25, 0.8695], ["Te", "2e", 0.7301, 0.25, 0.4225]], "relaxed_in": "r²SCAN+rVV10", "starting_structure": "a calculated one from the Alexandria database"}, "values": {"filled_shells": {"Rb 4p": {"electrons_per_atom": 6.0, "centre_eV": -11.47, "lower_mark_eV": -11.8, "upper_mark_eV": -11.0}, "Ag 4d": {"electrons_per_atom": 9.9, "centre_eV": -4.31, "lower_mark_eV": -5.1, "upper_mark_eV": -2.7}, "Cr 3d": {"electrons_per_atom": 4.9, "centre_eV": -1.89, "lower_mark_eV": -3.8, "upper_mark_eV": -0.8}, "Te 5s": {"electrons_per_atom": 1.8, "centre_eV": -10.86, "lower_mark_eV": -11.8, "upper_mark_eV": -8.1}, "Te 5p": {"electrons_per_atom": 4.6, "centre_eV": -2.3, "lower_mark_eV": -4.5, "upper_mark_eV": -0.6}}, "states_at_the_fermi_level_per_eV_per_atom": 0.28, "mean_states_per_eV_per_atom_in_ranges_from_the_fermi_level": {"−1.5 to 0 eV": 0.82, "−0.3 to 0 eV": 0.36, "0 to 0.3 eV": 0.26, "0 to 1.5 eV": 0.18}, "shares_at_the_fermi_level_percent": {"Te 5p": 76, "Cr 3d": 12, "Ag 4d": 6, "Te 5s": 1, "the rest": 5}, "states_at_the_fermi_level_per_eV_per_atom_of_its_element": {"Ag 4d": 0.098, "Cr 3d": 0.2, "Te 5s": 0.007, "Te 5p": 0.42}}, "ground_state": {"method": "r²SCAN+rVV10", "program": "our DFT code", "energy_above_hull_meV_per_atom": 34, "magnetic_order": "ferromagnetic", "kind_of_order_is_decided_in_this_method": false}, "notes_on_the_results": {"notes": ["Within 1.5 eV of the Fermi level the density of states, per eV and atom and averaged over about 0.1 eV, is highest (1.16) at −1.00 eV. It stays above half of that from −2.58 to −0.38 eV, which reaches beyond those 1.5 eV. Unaveraged, it is under 0.002, as in a gap or a very light band, from about +0.98 to +1.23 eV.", "The remaining notes are on the crystal's structure and ground state.", "The magnetic order is undecided, since the lowest states are too close to rank with confidence."]}, "run_times": {"this_property": ["Our DFT code, r²SCAN+rVV10 single point with density of states (12 atoms, 180 k-points, 896-point k-mesh for the density of states, spin-polarised): 4.7 min on 16 vCPUs (Intel Xeon)."]}}